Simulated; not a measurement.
{"step": "Ni(iPr-amd)2* → Ni(CH3CH(CH2)NC(CH3)NCH(CH3)CH3)(iPr-amd)* + H*", "covered_by": "Ni*, 36 in the cell, or 21.9 a nm²", "abbreviations": {"iPr-amd": "N,N'-diisopropylacetamidinate, C8H17N2"}, "face": "NiAl(110)", "about": "Part of a network of reactions for the thermal atomic layer deposition of NiAl on itself. The slab was cut from the crystal at rev-vdW-DF2's lattice (a = 2.881 Å), and is 6.2 Å thick, with its lowest 50% of atoms held and Al and Ni outermost. In rev-vdW-DF2 it had the lowest surface energy of 8 endings of 5 low-index faces that aren't polar, each in its smallest cell, at chemical potentials midway between those of the film's equilibria with its two neighbouring solids. In rev-vdW-DF2's tests of this slab with Cl, CO and an adatom, a finer k-mesh than the energies' moved an energy of adsorption by up to 0.02 eV (1.2%), a wider cell (where the site was the same) by 0.01 eV (1.1%), and more held layers by 0.04 eV (2.9%), where the percentages are of those energies' mean size.", "method": "Plane-wave PAW DFT in our DFT code. rev-vdW-DF2 made the structures and vibrations, from starts that learned potentials proposed, and r²SCAN+rVV10, optB88-vdW and RPBE are single points on those structures. optB88-vdW is close kin to rev-vdW-DF2, so their agreement shows little. RPBE has no dispersion, so it binds large fragments too weakly, to the slab and to each other. A star marks what is adsorbed. Energies are electronic, with no zero-point energy unless they say so. PET-MAD ran with D3 dispersion. The slab is Al56Ni56, with its lowest 56 atoms held, in a cell of 1.64 nm² by 27.5 Å, with a dipole correction. Its k-mesh is 2×2 shifted for structures and 3×3 for energies, which are extrapolated from a Gaussian smearing of 0.2 eV. Each energy had a search for lower electronic states. rev-vdW-DF2's also tested for a magnet, and the other methods have spin only where it found one. But r²SCAN+rVV10, which favours magnets, was tried with spin on this layer in any case. In a bond or a structure the slab's atoms are marked (s) and the layer's (l), and z is from the slab's highest atom under the layer alone. Atoms count as bonded within 1.22 times the sum of their covalent radii plus 0.1 Å, and hollows of different stacking aren't told apart. Wavenumbers are with the slab held still, so by the reduced mass the stretch of a bond to one of its atoms is too low, by up to about half where that atom is much the lighter. The layer is held still too, so the stretch of a heavy atom's bond to one of its light atoms can be several times too low. The layer serves as the surface. Its atoms stay near their places in the lowest arrangement found in which all touch the slab, and none of the slab's moves by over about 1.8 Å. Each energy is taken against that layer alone. Whatever the equation names is added to the whole layer. Whether such a layer would form, or last at a process's temperature, isn't tested here. Each reactant and product is at its lowest found, in a cell of its own with the whole layer. But Ni(iPr-amd)2* was sought by landing the free molecule, so a lower form may lie behind a barrier. A path may pass through such a form, and the values still count from the given one.", "the_layer_alone_in_rev-vdW-DF2": {"copies_by_their_bonds": {"Ni to 2 Al and 1 Ni": 16, "Ni to 2 Al and 2 Ni": 6, "Ni to 1 Al": 6, "Ni to 1 Al and 2 Ni": 4, "Ni to 1 Ni": 4}, "contacts_of_bonding_length_between_copies": {"Ni–Ni": 108}}, "search": "The learned potential PET-MAD began 18 scans and 40 guesses with the bonds half made, and refined the lowest. Another search began from a low pose of Ni(iPr-amd)2* that DFT had relaxed. DFT tried only the lowest few paths, and a lower one may exist. Moves between sites are taken to be faster than the step.", "known_errors": ["Against 15 barriers of small molecules on Ru, Rh, Ir and NiAl, derived from measurements (three are those of functionals that match molecular beams, one of them RPBE), the mean absolute error was 0.41 eV (46% of the mean size) in rev-vdW-DF2, 0.50 (55%) in r²SCAN+rVV10, 0.35 (39%) in optB88-vdW and 0.16 (18%) in RPBE. On average rev-vdW-DF2 put the 7 from the gas 0.56 eV (77%) too low, the 5 splittings on the surface 0.29 eV (31%) too low and the 3 recombinations 0.28 eV (22%) too high. In rev-vdW-DF2, 29 differences between them of over 0.2 eV (0.87 on average) were 58% off, and 86% had the right sign. So rev-vdW-DF2 missed our pass mark (0.2 eV and 25%, with differences under 50% off and 85% right in sign). RPBE met it. Trends between faces are barely tested. No measured case had a halogen, a precursor or a large ligand, or was on Mo or a silicide.", "In all 26 whole reactions that were checked against tabulated enthalpies (of metal halides, carbonyls and RuO₄), all four methods put the way from the gaseous precursor to the film too far uphill, by a mean 1.6 to 1.9 eV a molecule (47% to 57% of the mean size). Their spread doesn't show this error, and how it's shared among the steps is unknown.", "That check is of clean faces. Among spectators only two values were checked, water's binding among O on Ru and CO's barrier to burning among O on Rh (with 0.44 of a layer, against the measured 0.5), and the mean absolute error was 0.18 eV (20% of the mean size) in rev-vdW-DF2, 0.33 (37%) in r²SCAN+rVV10, 0.18 (21%) in optB88-vdW and 0.27 (30%) in RPBE. These are too few for a pass.", "A lower arrangement may exist. A fragment that is no step's reactant has seldom had such a start.", "Of 161 random states and tops on covered faces, a search twice as long from another seed found one lower by over 0.1 eV for 29 (18%), by 1.12 eV at most, and only a higher one for 25. It found one for 1 of the 2 that had none.", "In 14 random cases with no spin in the narrower cells, VASP's r²SCAN+rVV10 gave the saddles' heights over their two ends within 0.008 eV of this program's on average (1.0% of their mean size), and 0.04 eV at worst."], "outcome": "The top is a saddle that was converged on DFT's forces, with a negative curvature along its mode. DFT relaxations from its two sides gave the structures before and after it. Those could stop at 0.05 eV/Å, so either may be a shelf and no true minimum.", "top_above_the_reactants_eV": {"clean": {"rev-vdW-DF2": 0.97, "r²SCAN+rVV10": 0.77, "optB88-vdW": 1.09}}, "top_above_the_free_molecule_eV": {"clean": {"rev-vdW-DF2": -1.1, "r²SCAN+rVV10": -1.46, "optB88-vdW": -1.27}}, "rates": {"about": "By transition-state theory, at kT/h over the highest in free energy of the top and the two sides, with no tunnelling, diffusion or count of equivalent paths. Where two fragments meet, a constant is per site, and is to be multiplied by both coverages. The adsorbate's atoms vibrate harmonically on a rigid slab, with imaginary modes and those under 50 cm⁻¹ raised to that, which understates the entropy of what is loosely bound. They leave out the layer's own vibrations and the entropy of its arrangements. The products apart have no energy here, so no rise to them is counted.", "°C": [200, 300, 400], "from_the_gas": {"about": "Of an ideal gas that is trapped at every collision, and then either leaves or takes this step, on 15 sites a nm².", "collisions_per_site_and_s_at_10_Pa": [4400.0, 4000.0, 3700.0], "log10_chance_per_collision": {"rev-vdW-DF2": [0.0, 0.0, 0.0], "r²SCAN+rVV10": [0.0, 0.0, 0.0], "optB88-vdW": [0.0, 0.0, 0.0], "RPBE": [-10.5, -10.1, -9.9], "range": [10.5, 10.1, 9.9], "range_without_RPBE": [0.0, 0.0, 0.0]}}}, "in_rev-vdW-DF2": {"apart": {"Ni(iPr-amd)2*": "Ni to 4 Ni; N to 1 Ni (×4)"}, "along_the_path": {"before": {"eV_against_the_top_on_the_structures_mesh": -0.71, "parting_C52–H55_Å": 1.11, "bonded": "Ni to 4 Ni; C to 1 Ni; N to 1 Ni (×4)"}, "top": {"eV_against_the_top_on_the_structures_mesh": 0.0, "parting_C52–H55_Å": 1.53, "bonded": "Ni to 4 Ni; C to 1 Ni (×2); N to 1 Ni (×4); H to 2 Ni"}, "after": {"eV_against_the_top_on_the_structures_mesh": -0.4, "parting_C52–H55_Å": 2.46, "bonded": "Ni to 4 Ni; C to 1 Ni (×2); N to 1 Ni (×4); H to 3 Ni"}}, "at_the_top": {"bonds_to_the_slab_Å": {"Ni1–Ni(l)": [2.34, 2.34, 2.51, 2.62], "C6–Ni(l)": [2.14], "N7–Ni(l)": [1.91], "N18–Ni(l)": [1.96], "N34–Ni(l)": [1.92], "N45–Ni(l)": [1.94], "C52–Ni(l)": [2.03], "H55–Ni(l)": [1.54, 1.82]}, "own_bonds_Å": {"C2–C6": 1.51, "Ni1–N7": 1.93, "C6–N7": 1.45, "N7–C8": 1.51, "C8–C10": 1.52, "C8–C14": 1.53, "C6–N18": 1.35, "N18–C19": 1.48, "C19–C21": 1.52, "C19–C25": 1.53, "C29–C33": 1.52, "C33–N34": 1.32, "N34–C35": 1.49, "C35–C37": 1.52, "C35–C41": 1.53, "Ni1–N45": 1.97, "C33–N45": 1.4, "N45–C46": 1.51, "C46–C48": 1.53, "C46–C52": 1.52}, "bader_charge_e": -0.57, "bader_charges_e": {"Ni1": 0.44, "C2": 0.01, "C6": 0.71, "N7": -0.95, "C8": 0.31, "C10": 0.01, "C14": 0.0, "N18": -1.03, "C19": 0.34, "C21": 0.01, "C25": 0.02, "C29": 0.02, "C33": 0.93, "N34": -1.07, "C35": 0.33, "C37": 0.01, "C41": 0.01, "N45": -1.0, "C46": 0.32, "C48": 0.01, "C52": -0.17}, "work_function_eV": {"the_layer_alone": 5.33, "with_it": 3.6}, "wavenumbers_cm-1": "813i 44 48 56 61 73 75 77 92 94 105 118 123 144 146 153 158 168 185 185 196 199 205 213 222 225 233 240 252 256 266 284 285 290 293 309 343 349 352 376 392 398 429 431 444 460 473 478 496 521 528 570 585 605 614 634 748 767 793 807 822 853 867 879 888 899 908 909 925 928 929 942 967 972 985 994 994 1003 1034 1075 1085 1090 1098 1110 1113 1125 1135 1150 1150 1168 1171 1185 1237 1261 1267 1280 1281 1285 1306 1309 1329 1336 1339 1343 1348 1349 1353 1354 1356 1359 1364 1389 1393 1408 1413 1413 1415 1421 1423 1425 1427 1428 1430 1432 1438 1440 1444 1445 1446 1449 1468 1690 2759 2862 2865 2892 2903 2904 2906 2910 2916 2923 2924 2940 2954 2955 2960 2973 2974 2977 2981 2988 2988 2994 3001 3001 3004 3008 3012 3022 3023 3025 3026 3041 3093", "moment_of_the_cell_μB": {"the_layer_alone": 5.74, "with_it": 0}}}, "notes": ["Ni(iPr-amd)2* is bound differently on the clean face (Ni to 2 Al and 2 Ni; N to 1 Al (×2)), so the two faces' values are of unlike states.", "The two faces' tops are bound in unlike ways, so their difference includes a change of path."], "doubts": ["Some of these results are doubtful; see the notes after them."], "notes_on_the_results": {"doubts": ["Ni(iPr-amd)2* has a moment in r²SCAN+rVV10 and RPBE that differs from rev-vdW-DF2's by over 2 μB, so that energy may include the slab's own magnetism.", "The top moves an atom of the slab or the layer by 0.96 Å, so it doesn't simply lie on the face as that was cut.", "The top has a moment in r²SCAN+rVV10 that differs from rev-vdW-DF2's by over 2 μB, so that energy may include the slab's own magnetism.", "The top had the program's warning on its electronic state: unconfirmed nonmagnetic state.", "The layer alone has a moment in r²SCAN+rVV10 and RPBE that differs from rev-vdW-DF2's by over 2 μB, so that energy may include the slab's own magnetism.", "The layer alone had the program's warning on its electronic state: unconfirmed state."]}, "run_times": ["a search for a fragment's layers with the learned potential PET-MAD (151 atoms): 4,336 s on 16 vCPUs (AMD EPYC).", "anneals by molecular dynamics, and relaxations with a learned potential, and not DFT (148 atoms): 65 s on one shared H100.", "relaxations with a learned potential, and not DFT (148 atoms): 2 s on one shared H100.", "rev-vdW-DF2 relaxation of a slab in our DFT code, 5 runs (148 atoms): 333 to 1,269 s each on 16 vCPUs (AMD EPYC).", "rev-vdW-DF2 single point on a slab in our DFT code, with a search for lower electronic states, 3 runs (148 to 203 atoms): 835 to 3,599 s each on 32 vCPUs (AMD EPYC, Intel Xeon).", "a search for a fragment's poses with the learned potential PET-MAD (203 atoms): 6,289 s on 16 vCPUs (Intel Xeon).", "a search for a step's saddles with the learned potential PET-MAD, 2 runs (203 atoms): 1,390 to 3,504 s each on 16 vCPUs (AMD EPYC).", "rev-vdW-DF2 search for a saddle and its ends in our DFT code, with the learned potential PET-MAD choosing the steps, 2 runs (203 atoms): 2,392 to 2,706 s each on 16 vCPUs (AMD EPYC, Intel Xeon).", "r²SCAN+rVV10 single point on a slab in our DFT code, with a search for lower electronic states, 3 runs (148 to 203 atoms): 299 to 958 s each on 32 vCPUs (AMD EPYC).", "optB88-vdW single point on a slab in our DFT code, with a search for lower electronic states, 2 runs (148 to 203 atoms): 215 to 424 s each on 32 vCPUs (AMD EPYC, Intel Xeon).", "RPBE single point on a slab in our DFT code, with a search for lower electronic states, 2 runs (148 to 203 atoms): 58 to 312 s each on 32 vCPUs (AMD EPYC).", "rev-vdW-DF2 single point on a slab in our DFT code, with a search for lower electronic states (148 atoms): 471 s on 16 vCPUs (AMD EPYC).", "rev-vdW-DF2 force constants of an adsorbate by finite differences in our DFT code, 10 runs (203 atoms): 1,573 to 4,845 s each on 16 vCPUs (AMD EPYC, Intel Xeon)."]}